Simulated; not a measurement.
{"formula": "Ca3AlN3", "space_group": "P2_1/c", "property": "point defect", "of": {"defect": "Mg on Al's site"}, "method": {"name": "r²SCAN supercell at one k-point, searched from several starting structures in PBEsol, corrected for its size, and set against HSE06's band edges", "program": "VASP 6.6.1, with our DFT code for the band edges and the permittivity, and pydefect 0.10.1 for the correction", "known_error": "Twenty-four acceptors' levels were 0.26 eV from measured ones on average, and mostly too deep; formation energies were 0.5 eV off for Schottky and Frenkel pairs, nearly all in halides, and a like calculation of neutral oxygen vacancies was 0.8 eV off."}, "notes": ["Charges from +3 to −1 were calculated, in a supercell of 112 atoms whose images lie 12.2 Å apart. There, at one mean-value k-point, away from Γ, VASP relaxed 16 defect structures with PBEsol, and then, with r²SCAN, the best at each charge that the defect held. A relaxation stops, often at its first step in the second functional, once it is predicted to gain under 4 meV more in the first or 8 meV in the second, and that gain is counted. One that runs out of steps may have up to 50 meV left. The size correction (after Kumagai and Oba) uses a static permittivity of 15 to 22 by axis.", "The remaining notes are on the crystal's structure and ground state.", "The gap in r²SCAN is typically 20 to 30% too narrow, by our tests."], "caution": "Some of these results are doubtful; see the notes after them.", "structure": {"cell": {"a": 6.854, "b": 6.099, "c": 9.761, "beta": 93.83}, "sites": [["Ca", "4e", 0.076, 0.1419, 0.1495], ["Ca", "4e", 0.3529, 0.7175, 0.8047], ["Ca", "4e", 0.3729, 0.2069, 0.9238], ["Al", "4e", 0.1601, 0.5904, 0.0601], ["N", "4e", 0.1033, 0.0389, 0.3823], ["N", "4e", 0.2585, 0.6242, 0.5288], ["N", "4e", 0.3397, 0.0685, 0.6762]], "relaxed_in": "r²SCAN", "starting_structure": "a calculated one from the Materials Project"}, "values": {"host_band_gap_eV": 3.64, "stable_charges": null, "transition_levels": [{"charges": "+2/+1", "above_valence_band_eV": null, "below_conduction_band_eV": null}, {"charges": "+1/0", "above_valence_band_eV": null, "below_conduction_band_eV": null}, {"charges": "0/-1", "above_valence_band_eV": 0.73, "below_conduction_band_eV": 2.91}], "formation_energy_with_fermi_level_at_valence_band_top_eV": {"+2": 0.74, "+1": null, "0": 1.58, "-1": 2.3}, "formation_energy_with_fermi_level_in_mid_gap_eV": 0.48, "growth_for_these_energies": {"favours_the_defect": "most", "chemical_potentials_from_elements_at_0_K_eV": {"Mg": -0.97, "Al": -2.67}, "in_equilibrium_with": ["N₂ gas at 1000 K and 1 bar", "solid Ca₃N₂ from the Materials Project", "solid CaMg₂N₂ from the Materials Project"]}, "unpaired_electrons": {"+2": 1, "+1": 0, "0": 1, "-1": 0}}, "ground_state": {"method": "r²SCAN", "program": "our DFT code", "energy_above_hull_meV_per_atom": 0, "magnetic_order": "none"}, "notes_on_the_results": {"notes": ["Aligned by the mean electrostatic potential, HSE06's valence-band top lies 0.52 eV below r²SCAN's, and its conduction-band bottom 0.01 eV above r²SCAN's, whose gap is 3.10 eV with the supercell's settings. Unless it is said below, a deep level stays put while those edges move, so its depth changes by that edge's shift.", "At a charge of −1, it has 4 N at 2.04 to 2.10 Å, where Al had 4 N at 1.88 to 1.95 Å. At a charge of 0, with one unpaired electron and 39% of the atoms' spin on one N, it has 4 N at 2.04 to 2.09 Å, where Al had 4 N at 1.88 to 1.95 Å. At a charge of +2, with one unpaired electron and 78% of the atoms' spin on two N, it has 4 N at 1.94 to 2.05 Å, where Al had 4 N at 1.88 to 1.95 Å, and lies 0.3 Å off the site, and one N atom has moved 1.4 Å off its site, and two N have formed a bond of 1.44 Å. At a charge of +3, with two unpaired electrons and 71% of the atoms' spin on two N, it has 4 N at 1.92 to 2.09 Å, where Al had 4 N at 1.88 to 1.95 Å, and lies 0.3 Å off the site, and one N atom has moved 1.4 Å off its site, and two N have formed a bond of 1.36 Å.", "The following capture's numbers are only for information, and aren't settled, since its level may in truth be shallow. At a charge of 0 the defect can capture an electron from the conduction-band bottom, which frees 2.91 eV. The atoms then move, by 1.1 amu^½ Å in mass-weighted distance, and give 0.35 eV to phonons, so the emission peaks at 2.57 eV. Of that relaxation, 0.20 eV is the correction for the cell's size, mostly for the ions' polarisation beyond it. The motion and its forces are only those within the cell. By the forces that set off that motion, the phonons' mean energy is 55 meV, and so the Huang–Rhys factor is 6.3. That makes the band 0.33 eV wide at half its height in the cold, and 0.37 eV at 300 K. The two states' parabolas cross 4.7 eV up, which is the classical barrier to capture without light. Any error in HSE06's gap passes into these energies.", "At a charge of +3 the last hole lies on the host, is repelled by the defect, and is bound by less than the valence-band top moves from r²SCAN to HSE06, so that charge isn't counted. The closed shell at a charge of +1 came out unstable beside a stable open one, from whose structure it wasn't started. So a lower form or spin of it may have been missed, and its energy and levels aren't settled. Whether a charge more positive than +2 is stable isn't known, since that turns on an energy that this method can't give.", "These numbers aren't settled, and are only for information. The charges that came out stable are +3, +2, 0 and −1. With the Fermi level at the valence-band top, the formation energy came out at 0.49 eV at a charge of +3 and 1.35 eV at +1. Counted from the valence-band top, the runs put the level (+3/+2) at 0.25 eV and the level (+2/0) at 0.42 eV.", "N₂ is taken as no richer than at 1000 K and 1 bar, and all else is at 0 K. With the Fermi level less than 1.34 eV below the conduction-band bottom its energy is below zero, so it would form until it had pushed the Fermi level back.", "The depth of the level (0/−1) is nearly all the valence-band top's move to HSE06's and the size correction, so it may in truth be shallow. Its structure at a charge of +1 isn't described here, and may differ by bonds that are broken or made. Each charge's spin was chosen at a k-point that splits degenerate levels, and in PBEsol unless another came close there, so a higher one may be the true one. Only the nearest neighbours are listed, so longer bonds may be left out. HSE06 often makes so wide a gap too narrow, by a few tenths of an eV or, in the widest, by over 2 eV, so levels may lie further from one edge or both than is given, and one just inside the true gap may be missed. The edges' error also passes into the formation energies of charged states, and of those with a shallow or localised carrier."]}, "run_times": {"this_property": ["Our DFT code, r²SCAN single point (28 atoms, 24 k-points): 16 s on 4 vCPUs (AMD EPYC).", "Our DFT code, HSE06 single point with band energies (28 atoms, 18 k-points, bands at 6 k-points): 2.1 min on 16 vCPUs (AMD EPYC).", "Our DFT code, r²SCAN single point with band energies (28 atoms, 48 k-points, bands at 4 k-points): 11 s on 16 vCPUs (AMD EPYC).", "Our DFT code, r²SCAN DFPT Γ-point phonons, permittivity and Born charges with their ground state (28 atoms, 24 k-points, further k-points of its own for the field's response): 81 s on 16 vCPUs (AMD EPYC).", "pydefect, finite-size charge corrections, 27 runs: 2 to 4 s each on 4 vCPUs, summing to 71 s.", "Its runs, timed or not, include those on the perfect crystal, and any on an element, but not those behind its hull of competing phases."]}}